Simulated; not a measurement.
{"formula": "NaEu(SO4)2", "space_group": "P2_1/m", "property": "effective masses", "method": {"name": "r²SCAN without spin–orbit coupling or phonons, as the bare bands' conductivity masses, averaged over each edge's carriers at 300 K", "program": "The DFT code and BoltzTraP2 26.3.1"}, "notes": ["A carrier's mass is the harmonic mean over directions.", "The distance to the next band is the least at one k-point, among the states within 0.1 eV of the edge.", "A density-of-states mass is that of one band with both spins which would hold as many carriers.", "Spin–orbit coupling on its heavy atoms can change the masses markedly.", "The moments are held in their order, which a real crystal may have lost at 300 K. Another order, even of nearly the same energy, can halve or double a heavy mass.", "Values are capped at 50 mₑ. A heavier mass is only rough, and the interpolation's noise can make it far too light.", "Coordinates of k are in the reciprocal axes of the conventional cell.", "The remaining notes are on the crystal's structure and ground state.", "r²SCAN puts Eu's filled 4f levels too high, which narrows the gap of a compound of divalent Eu or closes it, and its volume can be 5% too small. It also binds trivalent Eu too weakly, by about 0.6 eV for each Eu atom beyond its usual error, in our test against measurement.", "Beside the open 4f shell of trivalent Ce, Eu or Yb, the gap in r²SCAN usually opens at the 4f levels, and was 4 to 8 times too narrow in our tests on five oxides.", "r²SCAN can choose the wrong magnetic order, or give one to a crystal that really has none."], "caution": "Some of these results are doubtful; see the notes after them.", "values": {"electron_mass_mₑ": 26, "electron_masses_by_direction_mₑ": {"at 3° from the normal to the bc plane": 11, "at 3° from c": "over 50", "along b": "over 50"}, "electron_density_of_states_mass_mₑ": 13, "effective_density_of_conduction_states_at_300_K_per_cm3": 1.2e+21, "conduction_bottom_at": "zone-boundary point k = (0, 0, 0.5)", "distance_to_the_next_conduction_band_of_its_spin_eV": 0.0, "distance_to_the_conduction_bottom_of_the_other_spin_eV": 3.98, "hole_mass_mₑ": 7.4, "hole_masses_by_direction_mₑ": {"at 3° from a": 3.1, "at 3° from the normal to the ab plane": 14, "along b": "over 50"}, "hole_density_of_states_mass_mₑ": 8.4, "effective_density_of_valence_states_at_300_K_per_cm3": 6.1e+20, "valence_top_at": "zone-boundary point k = (0.5, 0.5, 0)", "distance_to_the_next_valence_band_of_its_spin_eV": 0.0, "distance_to_the_valence_top_of_the_other_spin_eV": 0.07}, "structure": {"cell": {"a": 4.73, "b": 7.016, "c": 9.519, "beta": 96.96}, "sites": [["Na", "2e", 0.1439, 0.25, 0.3359], ["Eu", "2e", 0.1502, 0.25, 0.8172], ["S", "2e", 0.6437, 0.25, 0.0734], ["S", "2e", 0.6667, 0.25, 0.5794], ["O", "2e", 0.3318, 0.25, 0.0734], ["O", "2e", 0.3653, 0.25, 0.608], ["O", "2e", 0.6776, 0.25, 0.4279], ["O", "2e", 0.6938, 0.25, 0.9205], ["O", "4f", 0.1832, 0.5826, 0.3489], ["O", "4f", 0.2252, 0.5801, 0.8557]], "relaxed_in": "r²SCAN", "starting_structure": "a guess, made by putting other elements into another crystal's structure, and relaxing or resizing it with learned potentials"}, "ground_state": {"method": "r²SCAN", "program": "dft", "energy_above_hull_meV_per_atom": 0, "magnetic_order": "ferromagnetic", "kind_of_order_is_decided_in_this_method": false}, "notes_on_the_results": {"notes": ["Electrons, whose edge lies at the zone-boundary point k = (0, 0, 0.5): 10.6 mₑ at 3° from the normal to the bc plane, 77 at 3° from c and 120 along b, with a harmonic mean of 26.0. Their density-of-states mass, that of one band with both spins which would hold as many carriers as all their valleys do, is 12.8 mₑ. At the edge's own wavevector, the next band of its spin lies 0.05 eV higher. Among the states within 0.1 eV of the edge, that vertical distance falls to zero. The other spin's edge lies about 3.98 eV higher.", "Holes, whose edge lies at the zone-boundary point k = (0.5, 0.5, 0): 3.08 mₑ at 3° from a, 14.5 at 3° from the normal to the ab plane and 100 along b, with a harmonic mean of 7.45. Their density-of-states mass, that of one band with both spins which would hold as many carriers as all their valleys do, is 8.40 mₑ. Two bands of one spin meet at the edge, to within 5 meV. The other spin's edge lies about 0.07 eV lower.", "HSE06 puts the valence top at zone-boundary point k = (0.5, 0, 0), so the holes' masses may differ from these.", "The gap of these bands, 0.41 eV, is well under HSE06's, 2.57, so their edges may be other states than the real ones, or have other shapes.", "The remaining notes are on the crystal's structure and ground state.", "Its Eu has a moment of about 6 μB, which marks it as trivalent, or nearly so. The real trivalent ion has no moment in its ground state, since its orbital moment, which is left out here, cancels its spin. r²SCAN also puts its one empty majority-spin 4f level at or just above the Fermi level, which closes any real gap or makes it far too narrow.", "The magnetic order is undecided, since the lowest states are too close to rank with confidence.", "A distortion to a lower symmetry shifts atoms by up to 0.04 Å, which is averaged out in the structure that is given."], "on_the_method": {"known_error": "We have no test on magnets or on bands as narrow as its electrons' and holes', whose masses depend strongly on the functional, and whose real carriers often hop as small polarons."}}, "run_times": {"this_property": ["r²SCAN single point with band energies, 6 runs (24 atoms, 126 k-points, spin-polarised): from 35 s (bands at 46 k-points) to 3.9 min (bands at 320 k-points) on 16 vCPUs (Intel Xeon), summing to 8.6 min.", "BoltzTraP2, band interpolation and Boltzmann transport (24 atoms, 16 bands, 387 irreducible k-points): 8 s on 4 vCPUs (Intel Xeon).", "Together these used 2.3 vCPU-hours."]}}